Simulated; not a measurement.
{"material": "amorphous Ta₀.₉Ga₀.₁O₂.₄ on GaN", "family": "amorphous insulators on GaN and silicon carbide", "design": {"channel": "GaN", "host": "Ta", "guest": "Ga", "share": 0.1, "nitrogen": 0}, "what": "one cell of amorphous Ta₀.₉Ga₀.₁O₂.₄", "formula": "Ga3Ta27O72", "method": "Quenched from the melt with the learned potential PET-MAD, which also gave the vibrations, and relaxed with its cell in r²SCAN (our DFT code). The gap with vibrations is from one snapshot, so its difference from the gap at rest is noisy. A gap is at Γ. It passes over one filled level for every 20 anions, and up to as many empty ones that are spread over fewer than ten atoms. The optical permittivity is from r²SCAN in VASP.", "check_against_measurements": {"summary": "Barriers for holes were compared with 18 photoemission values from three groups, mostly of simple oxides on GaN. A change of insulator within one group's values was 0.63 eV off, against 1.03 eV for predicting no change, but among the metal oxides alone it was hardly better than predicting no change. Barriers for electrons failed the same check (1.6 eV off, no better than no change), and oxynitrides, the interface's own dipole and the other properties are unchecked.", "properties": {"barrier for holes": {"bar": "missed, with an error in a change of 0.63 eV, where 0.5 was allowed and predicting no change gives 1.03", "least_change_taken_as_resolved": "0.65 eV"}}, "failed": {"barrier for electrons": "an error in a change of 1.63 eV, against a bar of 0.50 and 1.60 for predicting no change"}}, "known_limit": "Against 12 measured cases on GaN and SiC, ten of this method's conduction edges were within about 0.8 eV, as often high as low. MgO's was about 3 eV too low, and that of an oxide of Al and Ti 1.5 eV too high. So a change in the barrier for electrons between insulators was no better than predicting none.", "caveats": ["By our own rule, a cell is partly crystallised if its cations' strongest Bragg peak is over half a perfect crystal's. Glassy ones have 0.15 to 0.4 of it, and some lie between.", "The hybrid's gaps of these glasses can miss those of real films by about 2 eV either way. Silica's is 9.9 eV against a measured 8.9 (Afanas'ev and Stesmans, 2000), and MgO's barriers on GaN are 2.3 eV for holes and 0.1 for electrons, against a measured 1.2 and 2.8 (Supardan and colleagues, 2019)."], "quench_ps": 14.1, "partly_crystallised": false, "density_g_cm3": 6.94, "optical_permittivity_zz": 4.024, "gap_ev": {"r2scan": 3.924, "hse06": 5.0, "dielectric_dependent_pbe0": 5.752, "dielectric_dependent_pbe0_with_vibrations": 5.378}, "cations": {"Ga": {"anions_around": 4.0, "median_bond_angstrom": 1.86}, "Ta": {"anions_around": 5.444, "median_bond_angstrom": 1.947}}, "largest_force_left_ev_angstrom": 0.019, "structure_from_learned_potential": {"lattice_angstrom": [[11.489, 0.0, 0.0], [0.0, 11.489, 0.0], [0.0, 0.0, 11.489]], "sites_fractional": [["O", 0.3504, 0.2329, 0.0991], ["Ta", 0.8107, 0.1082, 0.5353], ["Ta", 0.937, 0.4305, 0.8035], ["Ta", 0.7347, 0.3661, 0.3721], ["O", 0.3161, 0.9785, 0.1581], ["O", 0.5149, 0.3864, 0.7978], ["O", 0.8759, 0.3656, 0.2989], ["Ta", 0.9894, 0.71, 0.2262], ["Ta", 0.0114, 0.1782, 0.0123], ["O", 0.4095, 0.7736, 0.1712], ["O", 0.5981, 0.6667, 0.1654], ["O", 0.7099, 0.1246, 0.661], ["Ta", 0.2445, 0.5325, 0.837], ["Ta", 0.0463, 0.4217, 0.3193], ["O", 0.6794, 0.5733, 0.9369], ["O", 0.4528, 0.4922, 0.2368], ["O", 0.9979, 0.1066, 0.1654], ["O", 0.9125, 0.7064, 0.0772], ["Ta", 0.2714, 0.8598, 0.2752], ["O", 0.038, 0.3514, 0.6885], ["Ta", 0.213, 0.0771, 0.8008], ["Ga", 0.12, 0.9157, 0.5682], ["O", 0.4764, 0.9013, 0.7631], ["O", 0.3788, 0.7564, 0.6025], ["O", 0.7442, 0.0563, 0.1582], ["O", 0.1556, 0.9805, 0.2968], ["O", 0.8986, 0.543, 0.922], ["O", 0.2852, 0.4694, 0.9798], ["O", 0.9639, 0.3043, 0.9045], ["Ta", 0.8347, 0.8321, 0.6664], ["O", 0.7083, 0.2845, 0.9717], ["O", 0.5159, 0.1146, 0.3165], ["Ta", 0.4762, 0.645, 0.2747], ["O", 0.6224, 0.8886, 0.2818], ["O", 0.0136, 0.544, 0.2137], ["O", 0.0817, 0.2538, 0.3236], ["O", 0.1491, 0.6183, 0.575], ["Ta", 0.5514, 0.7883, 0.0587], ["O", 0.8576, 0.7681, 0.818], ["O", 0.6887, 0.8922, 0.6889], ["O", 0.1088, 0.2968, 0.0782], ["O", 0.9972, 0.4805, 0.46], ["Ta", 0.5337, 0.9891, 0.4], ["O", 0.8915, 0.057, 0.3697], ["O", 0.8616, 0.1111, 0.9744], ["O", 0.0041, 0.7956, 0.6069], ["Ta", 0.0473, 0.0968, 0.3235], ["O", 0.3123, 0.6775, 0.8033], ["O", 0.5274, 0.4057, 0.0366], ["Ga", 0.652, 0.6306, 0.5344], ["O", 0.3406, 0.0377, 0.9185], ["O", 0.0631, 0.1264, 0.7429], ["Ta", 0.5791, 0.0316, 0.7161], ["O", 0.1198, 0.0803, 0.9471], ["O", 0.3897, 0.3026, 0.3157], ["O", 0.1997, 0.9431, 0.7089], ["O", 0.4198, 0.3137, 0.5651], ["O", 0.7691, 0.4062, 0.7898], ["O", 0.2621, 0.173, 0.668], ["Ta", 0.2827, 0.6794, 0.5022], ["O", 0.934, 0.2151, 0.5406], ["O", 0.2765, 0.251, 0.861], ["O", 0.8874, 0.9807, 0.6137], ["O", 0.3651, 0.5335, 0.4878], ["O", 0.3918, 0.9081, 0.3758], ["Ta", 0.8139, 0.6787, 0.9507], ["Ta", 0.4607, 0.7428, 0.7531], ["Ta", 0.7715, 0.9577, 0.2805], ["O", 0.5494, 0.1739, 0.0877], ["O", 0.1361, 0.7704, 0.2058], ["O", 0.3158, 0.692, 0.3357], ["Ta", 0.7015, 0.1245, 0.0063], ["O", 0.0886, 0.526, 0.8294], ["O", 0.5262, 0.9523, 0.0568], ["Ta", 0.0891, 0.2206, 0.6089], ["O", 0.7946, 0.7134, 0.5563], ["Ta", 0.3217, 0.3795, 0.4385], ["O", 0.8789, 0.8446, 0.2467], ["O", 0.0964, 0.0643, 0.5011], ["Ta", 0.3893, 0.2909, 0.7234], ["O", 0.719, 0.2328, 0.4555], ["O", 0.9663, 0.6917, 0.3879], ["Ta", 0.4873, 0.3255, 0.1708], ["O", 0.298, 0.4378, 0.7201], ["O", 0.6465, 0.0457, 0.8794], ["O", 0.195, 0.8224, 0.4547], ["O", 0.7043, 0.4931, 0.4685], ["O", 0.9184, 0.5544, 0.6708], ["O", 0.2043, 0.4567, 0.3363], ["Ta", 0.4064, 0.0674, 0.0611], ["O", 0.4956, 0.7269, 0.9209], ["O", 0.6335, 0.3392, 0.2487], ["O", 0.4823, 0.1584, 0.7594], ["Ta", 0.6403, 0.4167, 0.8976], ["Ta", 0.9843, 0.6295, 0.5466], ["Ga", 0.2468, 0.3162, 0.0056], ["O", 0.5154, 0.0254, 0.5624], ["O", 0.5769, 0.6565, 0.6765], ["O", 0.7092, 0.9963, 0.4416], ["O", 0.5565, 0.6745, 0.4129], ["O", 0.7075, 0.8004, 0.012], ["O", 0.1932, 0.3075, 0.509]]}, "structure_after_r2scan": {"lattice_angstrom": [[11.779, -0.025, 0.074], [-0.025, 11.575, -0.35], [0.074, -0.35, 10.974]], "sites_fractional": [["O", 0.3543, 0.2468, 0.1169], ["Ta", 0.7895, 0.1027, 0.5218], ["Ta", 0.9502, 0.4471, 0.7979], ["Ta", 0.7485, 0.3627, 0.3581], ["O", 0.3053, 0.9686, 0.1654], ["O", 0.5404, 0.3892, 0.7749], ["O", 0.8956, 0.3649, 0.2931], ["Ta", 0.99, 0.6975, 0.2243], ["Ta", 0.0054, 0.2016, 0.0138], ["O", 0.4045, 0.7701, 0.1612], ["O", 0.5828, 0.6539, 0.1508], ["O", 0.6913, 0.1249, 0.653], ["Ta", 0.2564, 0.5413, 0.8549], ["Ta", 0.0667, 0.4022, 0.2944], ["O", 0.6883, 0.5763, 0.935], ["O", 0.4264, 0.4876, 0.2123], ["O", 0.0015, 0.1232, 0.1674], ["O", 0.8789, 0.6597, 0.1077], ["Ta", 0.2562, 0.8503, 0.2716], ["O", 0.0218, 0.3649, 0.6623], ["Ta", 0.226, 0.0811, 0.8025], ["Ga", 0.0993, 0.9113, 0.5752], ["O", 0.4592, 0.9167, 0.7708], ["O", 0.3813, 0.7614, 0.6063], ["O", 0.7406, 0.0538, 0.1542], ["O", 0.1388, 0.9658, 0.2967], ["O", 0.9105, 0.5889, 0.8931], ["O", 0.2743, 0.4798, 0.0045], ["O", 0.9809, 0.3341, 0.9144], ["Ta", 0.8088, 0.8322, 0.6616], ["O", 0.7074, 0.2809, 0.955], ["O", 0.4692, 0.0857, 0.2815], ["Ta", 0.4606, 0.6373, 0.2597], ["O", 0.6006, 0.8731, 0.2605], ["O", 0.0477, 0.5386, 0.2118], ["O", 0.0632, 0.2355, 0.378], ["O", 0.1592, 0.6386, 0.6007], ["Ta", 0.558, 0.8035, 0.0814], ["O", 0.8207, 0.7884, 0.8277], ["O", 0.6617, 0.89, 0.6805], ["O", 0.1075, 0.3134, 0.1149], ["O", 0.0461, 0.4876, 0.4451], ["Ta", 0.5157, 0.9822, 0.3851], ["O", 0.8757, 0.0414, 0.3548], ["O", 0.8642, 0.1322, 0.9778], ["O", 0.9875, 0.797, 0.6103], ["Ta", 0.0294, 0.0801, 0.3251], ["O", 0.3411, 0.6816, 0.8319], ["O", 0.536, 0.41, 0.0215], ["Ga", 0.6419, 0.6224, 0.5251], ["O", 0.3292, 0.0533, 0.9429], ["O", 0.1074, 0.165, 0.7229], ["Ta", 0.565, 0.0346, 0.7184], ["O", 0.1102, 0.1073, 0.9408], ["O", 0.4483, 0.316, 0.3361], ["O", 0.179, 0.9444, 0.7179], ["O", 0.4304, 0.3071, 0.5761], ["O", 0.7915, 0.4123, 0.7904], ["O", 0.3296, 0.1344, 0.6883], ["Ta", 0.2833, 0.6845, 0.5052], ["O", 0.9081, 0.2035, 0.5525], ["O", 0.2803, 0.2617, 0.8733], ["O", 0.8576, 0.9729, 0.5988], ["O", 0.3451, 0.5279, 0.4926], ["O", 0.3852, 0.8894, 0.3798], ["Ta", 0.8012, 0.6871, 0.9596], ["Ta", 0.4702, 0.7532, 0.7603], ["Ta", 0.7621, 0.9319, 0.2503], ["O", 0.5523, 0.1801, 0.0856], ["O", 0.1339, 0.7608, 0.1876], ["O", 0.3033, 0.6823, 0.3273], ["Ta", 0.7013, 0.128, 0.0027], ["O", 0.1058, 0.5294, 0.824], ["O", 0.5151, 0.9593, 0.0555], ["Ta", 0.0737, 0.2282, 0.5779], ["O", 0.7684, 0.7175, 0.5448], ["Ta", 0.3368, 0.3679, 0.4487], ["O", 0.8966, 0.8446, 0.2436], ["O", 0.0739, 0.0532, 0.5071], ["Ta", 0.4025, 0.2833, 0.7408], ["O", 0.7173, 0.2251, 0.4247], ["O", 0.957, 0.6794, 0.388], ["Ta", 0.4996, 0.3355, 0.1645], ["O", 0.3238, 0.4385, 0.7464], ["O", 0.6616, 0.0309, 0.8763], ["O", 0.185, 0.8172, 0.4565], ["O", 0.7071, 0.4859, 0.4641], ["O", 0.9186, 0.5615, 0.6558], ["O", 0.2243, 0.3893, 0.321], ["Ta", 0.4029, 0.0725, 0.0916], ["O", 0.5474, 0.7548, 0.9159], ["O", 0.6532, 0.3599, 0.2246], ["O", 0.51, 0.1731, 0.8007], ["Ta", 0.6511, 0.4151, 0.887], ["Ta", 0.0049, 0.6295, 0.5454], ["Ga", 0.2464, 0.3261, 0.0293], ["O", 0.5069, 0.0314, 0.5534], ["O", 0.5679, 0.6505, 0.6729], ["O", 0.6901, 0.9879, 0.4122], ["O", 0.5394, 0.6551, 0.4055], ["O", 0.7252, 0.8224, 0.0774], ["O", 0.219, 0.2857, 0.5323]]}, "run_times": ["r²SCAN and HSE06 on the channel's crystal in our DFT code (4 atoms): 11 s on 16 vCPUs (Intel Xeon).", "melt, quench and vibrations of the glass with PET-MAD, 6 runs (102 atoms): 1,835 to 2,426 s each on 4 vCPUs (AMD EPYC).", "r²SCAN relaxation of the glass in our DFT code, 6 runs (102 atoms): 229 to 603 s each on 16 vCPUs (AMD EPYC).", "levels of the glass in our DFT code, once with HSE06 and twice with dielectric-dependent PBE0, 6 runs (102 atoms): 253 to 460 s each on 16 vCPUs (AMD EPYC, Intel Xeon).", "melt and quench of the insulator on the channel with PET-MAD, 10 runs (279 atoms): 1,104 to 1,583 s each on 16 vCPUs (AMD EPYC).", "r²SCAN relaxation of the stack in our DFT code, 10 runs (369 atoms): 309 to 1,101 s each on 16 vCPUs (AMD EPYC, Intel Xeon)."]}